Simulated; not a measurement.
{"step": "TaBr5* + AlCl2* → TaBr4* + AlBrCl2*", "face": "Al₃Ta(110)", "about": "Part of a network of reactions for the thermal atomic layer deposition of Al3Ta on itself. The slab was cut from the crystal at rev-vdW-DF2's lattice (a = 3.846, c = 8.550 Å), and is 8.1 Å thick, with its lowest 57% of atoms held and Al outermost. In rev-vdW-DF2 it had the lowest surface energy of 23 endings of 9 low-index faces that aren't polar, each in its smallest cell, at chemical potentials midway between those of the film's equilibria with its two neighbouring solids. In rev-vdW-DF2's tests of this slab with Cl, CO and an adatom, a finer k-mesh than the energies' moved an energy of adsorption by up to 0.01 eV (0.7%), a wider cell (where the site was the same) by 0.01 eV (0.6%), and more held layers by 0.04 eV (2.3%), where the percentages are of those energies' mean size.", "method": "Plane-wave PAW DFT in our DFT code. rev-vdW-DF2 made the structures and vibrations, from starts that learned potentials proposed, and r²SCAN+rVV10, optB88-vdW and RPBE are single points on those structures. optB88-vdW is close kin to rev-vdW-DF2, so their agreement shows little, and RPBE has no dispersion, so it binds large fragments too weakly. A star marks what is adsorbed. Each fragment is alone in its cell on a clean face, where a film that grows is crowded and rough. Energies are electronic, with no zero-point energy unless they say so. The slab is Al66Ta18, with its lowest 48 atoms held, in a cell of 1.40 nm² by 25 Å, with a dipole correction. Its k-mesh is 2×2 shifted for structures and 3×3 for energies, which are extrapolated from a Gaussian smearing of 0.2 eV. Each energy had a search for lower electronic states. rev-vdW-DF2's also tested for a magnet, and the other methods have spin only where it found one. Wavenumbers are with the slab held still, so by the reduced mass the stretch of a bond to one of its atoms is too low, by up to about half where that atom is much the lighter. Reactants and products are each at their lowest found, and apart, from runs that aren't among those timed here. For a metal complex that any cycle doses, a whole silane, H2, O2, O3 and N2O, that is only among the forms in which it lands from the gas. Atoms count as bonded within 1.22 times the sum of their covalent radii plus 0.1 Å, and hollows of different stacking aren't told apart.", "search": "The learned potential PET-MAD began 18 scans and 40 guesses with the bonds half made, and refined the lowest, which it also tried at 24 other places. Another learned potential climbed from 32 copies of the lowest tops. DFT tried 4 of the lowest paths, and a lower one may exist. Moves between sites and conformers are taken to be faster than the step. One calculator jumped between all these structures, which is the likely cause of any warning on its trajectory's energy.", "known_errors": ["Against 15 barriers of small molecules on Ru, Rh, Ir and NiAl, derived from measurements (three are those of functionals that match molecular beams, one of them RPBE), the mean absolute error was 0.41 eV (46% of the mean size) in rev-vdW-DF2, 0.50 (55%) in r²SCAN+rVV10, 0.35 (39%) in optB88-vdW and 0.16 (18%) in RPBE. On average rev-vdW-DF2 put the 7 from the gas 0.56 eV (77%) too low, the 5 splittings on the surface 0.29 eV (31%) too low and the 3 recombinations 0.28 eV (22%) too high. In rev-vdW-DF2, 29 differences between them of over 0.2 eV (0.87 on average) were 58% off, and 86% had the right sign. So rev-vdW-DF2 missed our pass mark (0.2 eV and 25%, with differences under 50% off and 85% right in sign). RPBE met it. Trends between faces are barely tested. No measured case had a halogen, a precursor or a large ligand, or was on Mo or a silicide.", "In all 26 whole reactions that were checked against tabulated enthalpies (of metal halides, carbonyls and RuO₄), all four methods put the way from the gaseous precursor to the film too far uphill, by a mean 1.6 to 1.9 eV a molecule (47% to 57% of the mean size). Their spread doesn't show this error, and how it's shared among the steps is unknown.", "A random 162 steps were searched again on PET-MAD alone, about three times as hard and from another seed. In rev-vdW-DF2 its top was over 0.1 eV lower (about 14% of a typical barrier) in 24, and that much higher in 11. Only 10 of the lower ones were converged saddles that lead to the products, and those were at most 0.5 eV lower.", "As a test of the program alone, VASP made r²SCAN+rVV10 single points on the same structures for 1099 steps of smaller fragments without spin. Its barriers differed from our DFT code's by a mean 0.004 eV (0.6% of their mean size), and by at most 0.03."], "outcome": "The top is a saddle that was converged on DFT's forces, with a negative curvature along its mode. DFT relaxations from its two sides gave the structures before and after it. Those could stop at 0.05 eV/Å, so either may be a shelf and no true minimum.", "top_above_the_reactants_eV": {"rev-vdW-DF2": -0.02, "r²SCAN+rVV10": 0.12, "optB88-vdW": -0.04, "RPBE": 0.21, "range": "0.25 eV, of values near zero (0.16 eV without RPBE)"}, "reaction_energy_eV": {"rev-vdW-DF2": -1.61, "r²SCAN+rVV10": -1.51, "optB88-vdW": -1.59, "RPBE": -1.49, "range": "0.12 eV, 8% of their mean size (0.10 eV without RPBE)", "signs": "agree"}, "rates": {"about": "By transition-state theory, at kT/h over the highest in free energy of the top and the two sides, with no tunnelling, diffusion or count of equivalent paths. Where two fragments meet, a constant is per site, and is to be multiplied by both coverages. The adsorbate's atoms vibrate harmonically on a rigid slab, with imaginary modes and those under 50 cm⁻¹ raised to that, which understates the entropy of what is loosely bound.", "°C": [200, 300, 400], "forward": {"rev-vdW-DF2_zero_point_change_to_the_top_eV": -0.01, "rev-vdW-DF2_prefactor_over_the_top_at_300_°C_per_s": "1.6e+12", "log10_rate_constant_per_s": {"rev-vdW-DF2": [12.4, 12.4, 12.4], "r²SCAN+rVV10": [10.9, 11.2, 11.3], "optB88-vdW": [12.6, 12.6, 12.5], "RPBE": [10.0, 10.4, 10.7], "range": [2.6, 2.2, 1.8], "range_without_RPBE": [1.7, 1.4, 1.2]}}, "backward": {"rev-vdW-DF2_zero_point_change_to_the_top_eV": -0.01, "rev-vdW-DF2_prefactor_over_the_top_at_300_°C_per_s": "6.4e+12", "log10_rate_constant_per_s": {"rev-vdW-DF2": [-4.0, -1.1, 1.0], "r²SCAN+rVV10": [-4.5, -1.4, 0.7], "optB88-vdW": [-3.7, -0.8, 1.2], "RPBE": [-5.2, -2.0, 0.2], "range": [1.5, 1.2, 1.0], "range_without_RPBE": [0.8, 0.6, 0.5]}}}, "in_rev-vdW-DF2": {"apart": {"TaBr5*": "Ta to 4 Al and 1 Ta; Br to 1 Al (×4)", "AlCl2*": "Al to 4 Al and 1 Ta; Cl to 1 Al", "AlBrCl2*": "Al to 4 Al and 1 Ta; Cl to 1 Al (×2)", "TaBr4*": "Ta to 4 Al and 1 Ta; Br to 1 Al (×4)"}, "along_the_path": {"before": {"eV_against_the_top_on_the_structures_mesh": -0.03, "parting_Ta1–Br4_Å": 2.83, "forming_Br4–Al7_Å": 3.45, "bonded": "Ta to 4 Al and 1 Ta; Br to 2 Al (×2); Br to 1 Al (×2); Al to 4 Al and 1 Ta; Cl to 1 Al"}, "top": {"eV_against_the_top_on_the_structures_mesh": 0.0, "parting_Ta1–Br4_Å": 3.09, "forming_Br4–Al7_Å": 3.09, "bonded": "Ta to 4 Al and 1 Ta; Br to 1 Al (×3); Br to 2 Al; Al to 4 Al and 1 Ta; Cl to 1 Al"}, "after": {"eV_against_the_top_on_the_structures_mesh": -1.02, "parting_Ta1–Br4_Å": 5.76, "forming_Br4–Al7_Å": 2.43, "bonded": "Ta to 5 Al and 1 Ta; Br to 1 Al (×3); Br to 2 Al; Al to 4 Al and 1 Ta; Cl to 1 Al (×2)"}}, "at_the_top": {"bonds_to_the_slab_Å": {"Ta1–Al(s)": [2.68, 3.01, 3.3, 3.38], "Ta1–Ta(s)": [2.98], "Br2–Al(s)": [2.52], "Br3–Al(s)": [2.42], "Br4–Al(s)": [2.43], "Br5–Al(s)": [2.58, 2.67], "Al7–Ta(s)": [2.66], "Al7–Al(s)": [2.94, 2.97, 2.98, 2.99], "Cl8–Al(s)": [2.47]}, "own_bonds_Å": {"Ta1–Br2": 2.78, "Ta1–Br3": 2.73, "Ta1–Br4": 3.09, "Ta1–Br5": 2.82, "Ta1–Br6": 2.6, "Al7–Cl8": 2.27, "Al7–Cl9": 2.15}, "bader_charge_e": -2.71, "bader_charges_e": {"Ta1": 0.9, "Br2": -0.66, "Br3": -0.68, "Br4": -0.72, "Br5": -0.71, "Br6": -0.51, "Al7": 1.33, "Cl8": -0.85, "Cl9": -0.81}, "work_function_eV": {"clean": 4.01, "with_it": 5.13}, "d_band_centre_of_the_bonded_atoms_when_clean_eV": 0.47, "largest_move_of_a_slab_atom_Å": 0.21, "wavenumbers_cm-1": "58i 28 32 38 47 47 61 65 76 78 84 90 97 108 109 121 143 145 147 155 156 172 177 189 201 365 474", "structure_Å": "Ta1 0.00 0.00 1.68; Br2 2.39 -1.26 2.37; Br3 -2.02 -1.65 2.50; Br4 -2.16 2.05 2.50; Br5 1.77 2.12 2.23; Br6 0.03 0.15 4.28; Al7 -3.65 4.55 1.45; Cl8 -2.30 6.06 2.48; Cl9 -5.19 4.05 2.87; Ta(s) -0.79 0.25 -1.18; Al(s) 1.93 0.20 -1.09; Al(s) 0.55 -2.09 0.09; Al(s) -2.20 -1.88 0.10; Al(s) 0.52 2.44 0.00; Al(s) 3.28 -1.91 0.10; Al(s) -2.21 2.33 0.08; Al(s) 3.26 2.37 0.03; Ta(s) -3.58 4.51 -1.21; Al(s) -4.98 6.69 -0.06; Al(s) -4.97 2.33 -0.05; Al(s) -2.14 6.71 0.10"}}, "notes": ["Past the top further bonds part, to give AlBrCl2* + TaBr3* + Br*, so the path doesn't end at the equation's products, and any backward rate follows only from detailed balance.", "In optB88-vdW the top lies below the reactants or the products, so the barrier is only the rise to the higher of those."], "run_times": ["a search for a fragment's poses with the learned potential PET-MAD (90 atoms): 463 s on 16 vCPUs (AMD EPYC).", "a search for a step's saddles with the learned potential PET-MAD (93 atoms): 2,634 s on 16 vCPUs (Intel Xeon).", "rev-vdW-DF2 search for a saddle and its ends in our DFT code, with the learned potential PET-MAD choosing the steps, 2 runs (93 atoms): 633 to 4,535 s each on 16 vCPUs (Intel Xeon).", "rev-vdW-DF2 relaxation of a slab in our DFT code (84 atoms): 35 s on 16 vCPUs (AMD EPYC).", "rev-vdW-DF2 single point on a slab in our DFT code, with a search for lower electronic states, 3 runs (84 to 93 atoms): 18 to 240 s each on 16 vCPUs (AMD EPYC).", "r²SCAN+rVV10 single point on a slab in our DFT code, with a search for lower electronic states, 2 runs (84 to 93 atoms): 126 to 134 s each on 16 vCPUs (AMD EPYC).", "optB88-vdW single point on a slab in our DFT code, with a search for lower electronic states, 2 runs (84 to 93 atoms): 29 to 127 s each on 16 vCPUs (AMD EPYC).", "RPBE single point on a slab in our DFT code, with a search for lower electronic states, 2 runs (84 to 93 atoms): 28 to 44 s each on 16 vCPUs (AMD EPYC).", "searches for saddles and their ends with a learned potential, and not DFT (93 atoms): 26 s on one shared H100.", "rev-vdW-DF2 force constants of an adsorbate by finite differences in our DFT code, 2 runs (93 atoms): 332 to 524 s each on 16 vCPUs (AMD EPYC, Intel Xeon)."]}